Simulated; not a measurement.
{"formula": "Pd3P2S8", "space_group": "P-3m1", "property": "pair of antisites", "of": {"defect": "P and S on each other's sites", "charge": 0}, "method": {"name": "r²SCAN+rVV10 supercell, relaxed in a fixed cell", "program": "dft", "known_error": "It wasn't checked against measurement; in our tests larger cells changed it by up to 0.52 eV, and may change it by more where the two atoms aren't neighbours or leave their sites."}, "notes": ["Two nearby atoms of unlike elements, from among P and S, were exchanged in a supercell of 78 atoms that repeats every 11.9 Å, and all atoms were relaxed in the fixed cell.", "Only the neutral defect was calculated, though in a crystal with a gap a charged one may cost less.", "An element's sites are numbered in the order in which the structure lists them.", "The remaining notes are on the crystal's structure and ground state.", "The gap in r²SCAN+rVV10 is typically 20 to 30% too narrow, by our tests."], "structure": {"cell": {"a": 6.882, "c": 7.242}, "sites": [["Pd", "3e", 0.5, 0, 0], ["P", "2d", "1/3", "2/3", 0.3333], ["S", "2d", "1/3", "2/3", 0.5972], ["S", "6i", 0.1794, 0.8206, 0.1872]], "relaxed_in": "r²SCAN+rVV10", "starting_structure": "a measured one from the Crystallography Open Database"}, "values": {"energy_to_exchange_two_nearby_atoms_eV": 3.04}, "ground_state": {"method": "r²SCAN+rVV10", "program": "dft", "energy_above_hull_meV_per_atom": 0, "magnetic_order": "none"}, "notes_on_the_results": {"notes": ["The cheapest pair is P–S2 (2.12 Å), whose exchange takes 3.04 eV.", "The mean distance to the atoms that were nearest to each site goes from 2.07 to 2.10 Å with S on P's site (3 S and 1 P, which end at 1.89 to 2.20 Å) and from 2.27 to 2.27 Å with P on S2's site (2 Pd and 1 S).", "The crystal's gap in r²SCAN+rVV10 is 1.69 eV, and the swap leaves no level deep in it, and no free electrons or holes.", "A learned potential (PET-OMat) gave DFT its first guesses, and found no other low minimum by pushing the atoms around this pair, leaving aside any in which it goes back. Also relaxed: P–S1 (1.91 Å), 0.45 eV higher. The relaxation kept any symmetry that the pair has, which may be all that stops its atoms from going back."]}, "run_times": {"this_property": ["The learned potential PET-OMat, relaxations of a supercell with an antisite pair (78 atoms, 2 defect positions): 61 s on 16 vCPUs (AMD EPYC).", "r²SCAN+rVV10 relaxation in a fixed cell, 3 runs (78 atoms, 3 k-points): from 25 s (6 steps) to 26 s (7 steps) on 16 vCPUs (AMD EPYC), summing to 76 s.", "r²SCAN+rVV10 single point, 5 runs (78 atoms): from 23 s (3 k-points, spin-polarised) to 33 s (12 k-points) on 16 vCPUs (AMD EPYC), summing to 2.4 min.", "r²SCAN+rVV10 single point, 2 runs (13 atoms): 7 s (18 k-points) and 11 s (72 k-points) on 4 vCPUs (AMD EPYC).", "Together these used 76 vCPU-minutes.", "Its runs, timed or not, include those on the perfect crystal."]}}